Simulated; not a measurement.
{"formula": "Ba2ZnSi2S7", "space_group": "C2/c", "property": "spin–orbit splittings at the band edges", "method": {"name": "r²SCAN with spin–orbit coupling", "program": "dft", "known_error": "In our tests on 11 semiconductors with no atom heavier than tellurium, r²SCAN's split-off energies were typically 5% under the measured ones (in Carrier and Wei, arXiv:cond-mat/0403409), while its gaps are usually too narrow, and its spin splittings have had only one test against measurement (Sakano et al., arXiv:1205.3005)."}, "notes": ["The bands, and so the gap, were made self-consistent with spin–orbit coupling, with no atom moved.", "The crystal has an inversion, which with time reversal keeps every level twofold, so no band's spins are split.", "Coordinates of k are in the reciprocal axes of the conventional cell.", "The remaining notes are on the crystal's structure and ground state.", "The gap in r²SCAN+rVV10 is typically 20 to 30% too narrow, by our tests."], "values": {"r²SCAN_gap_without_the_coupling_eV": 3.22, "r²SCAN_gap_with_the_coupling_eV": 3.22, "valence_top_at": "zone-boundary point k = (0, 1, 0)", "conduction_bottom_at": "Γ", "valence_spin_splitting_meV": 0, "valence_spin_splitting_coefficient_α_eV_Å": 0, "conduction_spin_splitting_meV": 0, "conduction_spin_splitting_coefficient_α_eV_Å": 0}, "structure": {"cell": {"a": 10.141, "b": 12.705, "c": 10.111, "beta": 112.51}, "sites": [["Ba", "8f", 0.2281, 0.0471, 0.4706], ["Zn", "4e", 0, 0.744, 0.25], ["Si", "8f", 0.1163, 0.2892, 0.1341], ["S", "4e", 0, 0.369, 0.25], ["S", "8f", 0.0241, 0.3694, 0.9356], ["S", "8f", 0.107, 0.1264, 0.1351], ["S", "8f", 0.1795, 0.143, 0.751]], "relaxed_in": "r²SCAN+rVV10", "starting_structure": "a guess, made by putting other elements into another crystal's structure, and relaxing or resizing it with learned potentials"}, "ground_state": {"method": "r²SCAN+rVV10", "program": "dft", "energy_above_hull_meV_per_atom": 12, "magnetic_order": "none"}, "notes_on_the_results": {"notes": ["Without the coupling, neither edge is a threefold level that lies clear of the other bands, so no split-off energy is given."]}, "run_times": {"this_property": ["r²SCAN single point (24 atoms, 18 k-points): 14 s on 4 vCPUs (AMD EPYC).", "r²SCAN single point (24 atoms, 84 k-points): 14 s on 16 vCPUs (AMD EPYC).", "r²SCAN single point with band energies, 2 runs (24 atoms, 18 k-points): 11 s (bands at 19 k-points) and 15 s (bands at 59 k-points) on 16 vCPUs (AMD EPYC).", "r²SCAN+SOC single point with band energies (24 atoms, 18 k-points, with a search for the band edges over many further k-points): 28 s on 16 vCPUs (AMD EPYC).", "Together these used 19 vCPU-minutes."]}}